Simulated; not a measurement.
{"formula": "ZnSiN2", "space_group": "Pna2_1", "property": "Seebeck coefficient against doping and temperature", "of": {"carriers": "holes"}, "method": {"name": "Boltzmann equation at a constant relaxation time, on r²SCAN's bands with spin–orbit coupling", "program": "The DFT code and BoltzTraP2 26.3.1", "known_error": "In our only tests with gaps over 1 eV in r²SCAN, on three oxides and TiCoSb, whose gaps reach 2.2 eV, it fell short of all 14 measured coefficients, typically by a third."}, "notes": ["BoltzTraP2 interpolated the bands from 472 k-points that symmetry leaves distinct, and misses further points near the edges by about 1 meV.", "Each mass is that of one parabolic band with as many holes and the same conductivity or Seebeck coefficient.", "The values without an axis are for grains of all orientations side by side.", "While one sign of carrier conducts, the coefficient depends on how the relaxation time changes with energy, and not on its length. The second set of values has scattering in proportion to the density of states, which in doped crystals missed measurements by more, nearly always falling short, and sometimes had the wrong sign.", "Doping only moves the Fermi level in the static crystal's bands, which is crude at 10²¹ per cm³. Phonon drag and polarons are left out, and whether the crystal can be so doped or so heated isn't calculated.", "The remaining notes are on the crystal's structure and ground state.", "The gap in r²SCAN is typically 20 to 30% too narrow, by our tests."], "caution": "Some of these results are doubtful; see the notes after them.", "structure": {"cell": {"a": 5.235, "b": 6.254, "c": 5.022}, "sites": [["Zn", "4a", 0.0837, 0.1245, 0], ["Si", "4a", 0.0727, 0.6251, 0.0009], ["N", "4a", 0.0555, 0.5988, 0.3468], ["N", "4a", 0.1077, 0.1519, 0.4055]], "relaxed_in": "r²SCAN", "starting_structure": "a calculated one from the Materials Project"}, "values": {"net_doping_per_cm3": [1e+18, 1e+19, 1e+20, 1e+21], "seebeck_coefficient_microvolt_per_K": {"300 K": [690, 492, 298, 131], "600 K": [783, 585, 387, 196], "900 K": [824, 626, 428, 232]}, "seebeck_coefficient_with_scattering_by_density_of_states_microvolt_per_K": {"300 K": [609, 411, 221, 73], "600 K": [715, 516, 320, 139], "900 K": [771, 572, 375, 184]}, "seebeck_coefficient_by_axis_microvolt_per_K": {"a": {"300 K": [675, 477, 286, 138], "600 K": [804, 606, 410, 226], "900 K": [855, 656, 458, 264]}, "b": {"300 K": [685, 487, 292, 119], "600 K": [779, 581, 383, 196], "900 K": [842, 644, 446, 255]}, "c": {"300 K": [694, 496, 302, 132], "600 K": [779, 581, 383, 190], "900 K": [814, 616, 417, 220]}}, "conductivity_over_relaxation_time_1e18_per_ohm_m_s": {"300 K": [0.02, 0.2, 1.9, 18], "600 K": [0.016, 0.16, 1.6, 15], "900 K": [0.013, 0.13, 1.3, 12]}, "conductivity_over_relaxation_time_by_axis_1e18_per_ohm_m_s": {"a": {"300 K": [0.0091, 0.091, 0.88, 7.4], "600 K": [0.0077, 0.077, 0.76, 7.3], "900 K": [0.007, 0.07, 0.7, 6.8]}, "b": {"300 K": [0.0064, 0.064, 0.63, 5.6], "600 K": [0.0049, 0.049, 0.49, 4.4], "900 K": [0.004, 0.04, 0.4, 3.8]}, "c": {"300 K": [0.043, 0.43, 4.3, 41], "600 K": [0.036, 0.35, 3.5, 33], "900 K": [0.028, 0.28, 2.7, 26]}}, "fermi_level_below_the_valence_band_top_eV": {"300 K": [-0.14, -0.08, -0.01, 0.07], "600 K": [-0.34, -0.22, -0.1, 0.03], "900 K": [-0.57, -0.39, -0.21, -0.02]}, "conductivity_mass_in_electron_masses": {"300 K": [1.4, 1.4, 1.5, 1.6], "600 K": [1.8, 1.8, 1.8, 1.9], "900 K": [2.2, 2.2, 2.2, 2.3]}, "seebeck_mass_in_electron_masses": {"300 K": [4.6, 4.6, 4.7, 5.1], "600 K": [4.7, 4.7, 4.7, 4.7], "900 K": [4.3, 4.3, 4.3, 4.2]}, "highest_power_factor_over_relaxation_time_1e10_W_per_m_K2_s": {"300 K": 31, "600 K": 57, "900 K": 65}, "doping_at_that_power_factor_per_cm3": {"300 K": 1e+21, "600 K": 1e+21, "900 K": 1e+21}, "seebeck_coefficient_at_that_power_factor_microvolt_per_K": {"300 K": 131, "600 K": 196, "900 K": 232}, "gap_of_these_bands_eV": 3.87}, "ground_state": {"method": "r²SCAN", "program": "dft", "energy_above_hull_meV_per_atom": 0, "magnetic_order": "none"}, "notes_on_the_results": {"notes": ["The bands have a gap of 3.87 eV, against a gap of 3.87 eV without spin–orbit coupling.", "Within 0.3 eV of their top, the valence bands have maxima at the zone-boundary point k = (0, 0.5, 0.5) (one valley, shared by 2 bands), at a point near k = (0.4, 0, 0) (2 valleys, 0.10 eV lower) and at a point near k = (0.31, 0.5, 0) (2 valleys, 0.20 eV lower). Here k is in the reciprocal axes of the conventional cell. Valleys with a barrier of under 15 meV between them count as one.", "The highest power factor is sought among the dopings of 10¹⁷ to 10²¹ per cm³ that give the coefficient the carriers' own sign, and leave the Fermi level within 0.5 eV of the gap. At 300, 600 and 900 K it is still rising at one of those limits."]}, "run_times": {"this_property": ["r²SCAN+SOC single point with band energies, 4 runs (16 atoms, 72 k-points): from 23 s (bands at 22 k-points) to 94 s (bands at 232 k-points) on 16 vCPUs (AMD EPYC), summing to 4.3 min.", "BoltzTraP2, band interpolation and Boltzmann transport (16 atoms, 18 bands, 472 irreducible k-points): 28 s on 4 vCPUs (AMD EPYC).", "BoltzTraP2, band interpolation and search for valleys (16 atoms, 18 bands, 472 irreducible k-points): 22 s on 4 vCPUs (AMD EPYC).", "Together these used 72 vCPU-minutes."]}}